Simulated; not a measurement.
{"formula": "Ba3Si4", "space_group": "P4_2/mnm", "property": "surface energy and band edges", "of": {"face": "(0 0 1)", "terminations": ["half a plane of Ba, with 2 Ba at 0.96 Å beneath it as cut", "half a plane of Ba, with 2 Si at 0.28 Å beneath it as cut"]}, "method": {"name": "r²SCAN on a slab", "program": "dft"}, "notes": ["The cut leaves half of one plane on each side, and a face that ends in a whole plane can have very different values.", "The cut breaks 19.0 Ba–Si (3.29 to 3.65 Å) and 5.4 Ba–Ba (4.38 Å) bonds per nm², for the two new faces together.", "The slab's two sides differ, so its energy and stress are their means, and any pair of numbers is in the order of the terminations.", "The slab is bare and stoichiometric. A learned potential (PET-OMat) chose its cut and starting positions, from which r²SCAN relaxed it, with its middle held."], "caution": "Some of these results are doubtful; see the notes after them.", "values": {"mean_surface_energy_J_per_m2": null, "ionisation_energy_eV": null, "electron_affinity_eV": null}, "structure": {"cell": {"a": 8.585, "c": 11.909}, "sites": [["Ba", "4d", 0, 0.5, 0.25], ["Ba", "4e", 0, 0, 0.1689], ["Ba", "4f", 0.3368, 0.3368, 0], ["Si", "8i", 0.1027, 0.7003, 0], ["Si", "8j", 0.2006, 0.2006, 0.3546]], "relaxed_in": "r²SCAN", "starting_structure": "a calculated one from the Materials Project", "slab": {"atoms": 112, "thickness_A": 23.8, "surface_cell": {"a": 8.58, "b": 17.17, "gamma": 90.0}}}, "ground_state": {"method": "r²SCAN", "program": "dft", "energy_above_hull_meV_per_atom": 0, "magnetic_order": "none"}, "notes_on_the_results": {"notes": ["More than 3.5 Å below the face, neighbouring atoms move 0.5 Å against each other as the slab relaxes, so it may no longer be a piece of this crystal. So its figures are unreliable, and none is given as a value.", "The remaining notes are on the crystal's structure and ground state.", "In r²SCAN, a gap as narrow as this crystal's is often half the real one, or less."], "on_the_method": {"known_error": "None applies, since it gives no value."}}, "run_times": {"this_property": ["The learned potential PET-OMat, first guess at the structure, which DFT may not use (28 atoms): 9 s on 4 vCPUs (AMD EPYC).", "The learned potential PET-OMat, screening and relaxations of candidate slabs, 4 runs (at most 128 atoms): from 47 s (1 face) to 8.6 min (13 faces) on 16 vCPUs, summing to 13 min.", "r²SCAN relaxation in a fixed cell, 17 runs (cell with vacuum): from 22 s (28 atoms, 9 k-points, 6 steps) to 4.4 min (112 atoms, 15 k-points, 5 steps) on 16 vCPUs (AMD EPYC), summing to 29 min.", "r²SCAN single point, 23 runs: from 21 s (28 atoms, 294 k-points) to 5.8 min (112 atoms, 28 k-points, cell with vacuum) on 16 vCPUs (AMD EPYC), summing to 36 min.", "r²SCAN single point, 2 runs (28 atoms, 48 k-points): 24 to 28 s each on 4 vCPUs (AMD EPYC).", "r²SCAN single point with band energies, 2 runs (cell with vacuum): 4.1 min (84 atoms, 35 k-points, bands at 17 k-points) and 8.4 min (112 atoms, 28 k-points, bands at 14 k-points) on 16 vCPUs (AMD EPYC).", "r²SCAN single point with band energies (28 atoms, 32 k-points, bands at 1 k-point): 22 s on 4 vCPUs (AMD EPYC).", "HSE06 single point with band energies, 2 runs (28 atoms, 3×3×3 k-mesh): 41 s (bands at 1 k-point) and 58 s (bands at 5 k-points) on 32 vCPUs (AMD EPYC).", "HSE06 single point, 2 runs (56 atoms, 6 k-points, cell with vacuum): 19 to 23 min each on 32 vCPUs (AMD EPYC).", "HSE06 single point (56 atoms, 6 k-points, cell with vacuum): 52 min on 16 vCPUs (AMD EPYC).", "Together these used 61 vCPU-hours.", "These runs were for 6 cuts of its faces together."]}}